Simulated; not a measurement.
{"formula": "La2TiVO6", "space_group": "P2_1/c", "property": "Bader charges", "method": {"name": "r²SCAN+U (U = 1.4 eV on Ti and 1 eV on V), with Bader's analysis of the density", "program": "our DFT code", "known_error": "In our tests on over 100 crystals, our DFT code's and VASP's mean charges of an element differed by 0.01 e in the median, and by about 0.3 e at most, in perchlorates, where our DFT code's match a calculation with all the electrons."}, "notes": ["A Bader charge is not an oxidation state: in a salt it's usually smaller, and in an alloy it also counts how the atoms share the space.", "Our own script averages the atoms' charges, and gives any maximum of the density on a bond between two like atoms of a non-metal or metalloid to those atoms.", "The remaining notes are on the crystal's structure and ground state.", "In our tests on oxides, the gap in r²SCAN with a U missed measured ones by 0.5 eV on average, and was about as often too wide as too narrow.", "r²SCAN+U can choose the wrong magnetic order, or give one to a crystal that really has none."], "caution": "The crystal's structure or ground state is in some doubt; see the notes after the results.", "values": {"mean_charges_e": {"La": 2.13, "Ti": 2.31, "V": 1.61, "O": -1.36}, "mean_basin_volumes_Å3": {"La": 17.6, "Ti": 6.7, "V": 9.0, "O": 12.2}}, "structure": {"cell": {"a": 5.577, "b": 5.636, "c": 9.668, "beta": 125.15}, "sites": [["La", "4e", 0.2431, 0.0389, 0.7506], ["Ti", "2a", 0, 0, 0], ["V", "2d", 0.5, 0, 0.5], ["O", "4e", 0.1579, 0.2184, 0.4562], ["O", "4e", 0.2396, 0.7032, 0.4586], ["O", "4e", 0.3223, 0.0203, 0.2419]], "relaxed_in": "r²SCAN+U (U = 1.4 eV on Ti and 1 eV on V)", "starting_structure": "a calculated one from the Alexandria database"}, "ground_state": {"method": "r²SCAN+U", "program": "our DFT code", "energy_above_hull_meV_per_atom": 0, "magnetic_order": "antiferromagnetic"}, "notes_on_the_results": {"notes": ["The remaining notes are on the crystal's structure and ground state.", "The lowest calculated mixture of competing phases rests on the fitted energy of V, with which that metal's compounds are usually off by 0.1 eV for each of its atoms, and seldom by over 0.3. Alloys and other metal-rich compounds of V are left out in r²SCAN+U, and one of them might lower the mixture."]}, "run_times": {"this_property": ["Our DFT code, r²SCAN+U single point with Bader charges (20 atoms, 150 k-points, spin-polarised): 53 s on 16 vCPUs (AMD EPYC)."]}}